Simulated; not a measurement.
{"step": "CH3NH* → CH3* + NH*", "face": "θ-CuAl₂(001)", "about": "Part of a network of reactions for the thermal atomic layer deposition of CuAl2 on itself. The slab was cut from the crystal at rev-vdW-DF2's lattice (a = 6.044, c = 4.870 Å), and is 7.1 Å thick, with its lowest 55% of atoms held and Al outermost. In rev-vdW-DF2 it had the lowest surface energy of 29 endings of 9 low-index faces that aren't polar, each in its smallest cell, at chemical potentials midway between those of the film's equilibria with its two neighbouring solids. In rev-vdW-DF2's tests of this slab with Cl, CO and an adatom, a finer k-mesh than the energies' moved an energy of adsorption by up to 0.07 eV (5.8%), a wider cell (where the site was the same) by 0.02 eV (1.8%), and more held layers by 0.10 eV (8.0%), where the percentages are of those energies' mean size. The film is taken to be this form of the crystal, though it may grow in another, or be amorphous.", "method": "Plane-wave PAW DFT in our DFT code. rev-vdW-DF2 made the structures and vibrations, from starts that learned potentials proposed, and r²SCAN+rVV10, optB88-vdW and RPBE are single points on those structures. optB88-vdW is close kin to rev-vdW-DF2, so their agreement shows little, and RPBE has no dispersion, so it binds large fragments too weakly. A star marks what is adsorbed. Each fragment is alone in its cell on a clean face, where a film that grows is crowded and rough. Energies are electronic, with no zero-point energy unless they say so. The slab is Al64Cu24, with its lowest 48 atoms held, in a cell of 1.46 nm² by 25 Å, with a dipole correction. Its k-mesh is 3×3 for structures and 3×3 for energies, which are extrapolated from a Gaussian smearing of 0.2 eV. Each energy had a search for lower electronic states. rev-vdW-DF2's also tested for a magnet, and the other methods have spin only where it found one. Wavenumbers are with the slab held still, so by the reduced mass the stretch of a bond to one of its atoms is too low, by up to about half where that atom is much the lighter. Reactants and products are each at their lowest found, and apart, from runs that aren't among those timed here. Atoms count as bonded within 1.22 times the sum of their covalent radii plus 0.1 Å, and hollows of different stacking aren't told apart.", "search": "The learned potential PET-MAD began 18 scans and 40 guesses with the bonds half made, and refined the lowest, which it also tried at 24 other places. Another learned potential climbed from 32 copies of the lowest tops. DFT tried 3 of the lowest paths, and a lower one may exist. Moves between sites and conformers are taken to be faster than the step. One calculator jumped between all these structures, which is the likely cause of any warning on its trajectory's energy.", "known_errors": ["Against 15 barriers of small molecules on Ru, Rh, Ir and NiAl, derived from measurements (three are those of functionals that match molecular beams, one of them RPBE), the mean absolute error was 0.41 eV (46% of the mean size) in rev-vdW-DF2, 0.50 (55%) in r²SCAN+rVV10, 0.35 (39%) in optB88-vdW and 0.16 (18%) in RPBE. On average rev-vdW-DF2 put the 7 from the gas 0.56 eV (77%) too low, the 5 splittings on the surface 0.29 eV (31%) too low and the 3 recombinations 0.28 eV (22%) too high. In rev-vdW-DF2, 29 differences between them of over 0.2 eV (0.87 on average) were 58% off, and 86% had the right sign. So rev-vdW-DF2 missed our pass mark (0.2 eV and 25%, with differences under 50% off and 85% right in sign). RPBE met it. Trends between faces are barely tested. No measured case had a halogen, a precursor or a large ligand, or was on Mo or a silicide.", "A random 162 steps were searched again on PET-MAD alone, about three times as hard and from another seed. In rev-vdW-DF2 its top was over 0.1 eV lower (about 14% of a typical barrier) in 24, and that much higher in 11. Only 10 of the lower ones were converged saddles that lead to the products, and those were at most 0.5 eV lower.", "As a test of the program alone, VASP made r²SCAN+rVV10 single points on the same structures for 1099 steps of smaller fragments without spin. Its barriers differed from our DFT code's by a mean 0.004 eV (0.6% of their mean size), and by at most 0.03."], "outcome": "The top is a saddle that was converged on DFT's forces, with a negative curvature along its mode. DFT relaxations from its two sides gave the structures before and after it. Those could stop at 0.05 eV/Å, so either may be a shelf and no true minimum.", "top_above_the_reactants_eV": {"rev-vdW-DF2": 1.81, "r²SCAN+rVV10": 1.95, "optB88-vdW": 1.76, "RPBE": 1.82, "range": "0.19 eV, 10% of their mean size (0.19 eV without RPBE)"}, "reaction_energy_eV": {"rev-vdW-DF2": -0.88, "r²SCAN+rVV10": -0.82, "optB88-vdW": -1.01, "RPBE": -0.95, "range": "0.19 eV, 21% of their mean size (0.19 eV without RPBE)", "signs": "agree"}, "rates": {"about": "By transition-state theory, at kT/h over the highest in free energy of the top and the two sides, with no tunnelling, diffusion or count of equivalent paths. Where two fragments meet, a constant is per site, and is to be multiplied by both coverages. The adsorbate's atoms vibrate harmonically on a rigid slab, with imaginary modes and those under 50 cm⁻¹ raised to that, which understates the entropy of what is loosely bound.", "°C": [200, 300, 400], "forward": {"rev-vdW-DF2_zero_point_change_to_the_top_eV": -0.17, "rev-vdW-DF2_prefactor_over_the_top_at_300_°C_per_s": "2.9e+13", "log10_rate_constant_per_s": {"rev-vdW-DF2": [-4.2, -1.0, 1.3], "r²SCAN+rVV10": [-5.6, -2.2, 0.3], "optB88-vdW": [-3.6, -0.5, 1.7], "RPBE": [-4.3, -1.1, 1.2], "range": [2.0, 1.7, 1.4], "range_without_RPBE": [2.0, 1.7, 1.4]}}, "backward": {"rev-vdW-DF2_zero_point_change_to_the_top_eV": -0.04, "rev-vdW-DF2_prefactor_over_the_top_at_300_°C_per_s": "6.2e+12", "log10_rate_constant_per_s": {"rev-vdW-DF2": [-15.5, -10.5, -7.0], "r²SCAN+rVV10": [-16.3, -11.2, -7.6], "optB88-vdW": [-16.3, -11.1, -7.5], "RPBE": [-16.3, -11.2, -7.6], "range": [0.8, 0.7, 0.6], "range_without_RPBE": [0.8, 0.7, 0.6]}}}, "in_rev-vdW-DF2": {"apart": {"CH3NH*": "N to 2 Al", "CH3*": "C to 1 Al", "NH*": "N to 3 Al"}, "along_the_path": {"before": {"eV_against_the_top_on_the_structures_mesh": -1.8, "parting_C1–N5_Å": 1.49, "bonded": "N to 2 Al"}, "top": {"eV_against_the_top_on_the_structures_mesh": 0.0, "parting_C1–N5_Å": 2.19, "bonded": "N to 2 Al"}, "after": {"eV_against_the_top_on_the_structures_mesh": -2.67, "parting_C1–N5_Å": 3.47, "bonded": "C to 1 Al; N to 3 Al"}}, "at_the_top": {"bonds_to_the_slab_Å": {"N5–Al(s)": [1.9, 1.9]}, "own_bonds_Å": {"C1–H2": 1.1, "C1–H3": 1.1, "C1–H4": 1.09, "N5–H6": 1.03}, "bader_charge_e": -1.43, "bader_charges_e": {"C1": -0.19, "H2": 0.02, "H3": 0.02, "H4": 0.03, "N5": -1.66, "H6": 0.34}, "work_function_eV": {"clean": 4.06, "with_it": 3.83}, "moment_of_the_cell_μB": 0.34, "largest_move_of_a_slab_atom_Å": 0.16, "wavenumbers_cm-1": "555i 86 117 138 174 414 465 540 623 722 796 1005 1348 1400 2947 3078 3090 3340", "structure_Å": "C1 0.00 0.00 2.47; H2 -0.31 -1.05 2.47; H3 1.08 0.18 2.46; H4 -0.48 0.56 3.28; N5 -1.26 1.28 1.23; H6 -1.73 1.76 2.01; Al(s) -2.36 0.31 0.02; Al(s) -0.29 2.38 0.02"}}, "run_times": ["a search for a fragment's poses with the learned potential PET-MAD (94 atoms): 224 s on 16 vCPUs (AMD EPYC).", "a search for a step's saddles with the learned potential PET-MAD (94 atoms): 1,290 s on 16 vCPUs (AMD EPYC).", "rev-vdW-DF2 search for a saddle and its ends in our DFT code, with the learned potential PET-MAD choosing the steps, 2 runs (94 atoms): 1,091 to 1,328 s each on 16 vCPUs (AMD EPYC).", "rev-vdW-DF2 relaxation of a slab in our DFT code (88 atoms): 45 s on 16 vCPUs (AMD EPYC).", "rev-vdW-DF2 single point on a slab in our DFT code, with a search for lower electronic states, 3 runs (88 to 94 atoms): 29 to 618 s each on 16 vCPUs (AMD EPYC).", "r²SCAN+rVV10 single point on a slab in our DFT code, with a search for lower electronic states, 2 runs (88 to 94 atoms): 112 to 467 s each on 16 vCPUs (AMD EPYC).", "optB88-vdW single point on a slab in our DFT code, with a search for lower electronic states, 2 runs (88 to 94 atoms): 32 to 1,190 s each on 16 vCPUs (AMD EPYC, Intel Xeon).", "RPBE single point on a slab in our DFT code, with a search for lower electronic states, 2 runs (88 to 94 atoms): 34 to 338 s each on 16 vCPUs (AMD EPYC).", "searches for saddles and their ends with a learned potential, and not DFT (94 atoms): 10 s on one shared H100.", "rev-vdW-DF2 force constants of an adsorbate by finite differences in our DFT code (94 atoms): 1,117 s on 16 vCPUs (AMD EPYC)."]}